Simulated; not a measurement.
{"formula": "YMg4", "space_group": "I4/m", "property": "Bader charges", "method": {"name": "r²SCAN, with Bader's analysis of the density", "program": "our DFT code", "known_error": "In our tests on over 100 crystals, our DFT code's and VASP's mean charges of an element differed by 0.01 e in the median, and by about 0.3 e at most, in perchlorates, where our DFT code's match a calculation with all the electrons."}, "notes": ["A Bader charge is not an oxidation state: in a salt it's usually smaller, and in an alloy it also counts how the atoms share the space.", "Our own script averages the atoms' charges, and gives any maximum of the density on a bond between two like atoms of a non-metal or metalloid to those atoms.", "Electrons between the atoms, as in an electride, count as an atom's unless the density has a maximum there."], "structure": {"cell": {"a": 7.026, "c": 4.99}, "sites": [["Y", "2a", 0, 0, 0], ["Mg", "8h", 0.1981, 0.432, 0]], "relaxed_in": "r²SCAN", "starting_structure": "a calculated one from the Alexandria database"}, "values": {"mean_charges_e": {"Y": 0.88, "Mg": -0.22}, "mean_basin_volumes_Å3": {"Y": 24.8, "Mg": 24.6}}, "ground_state": {"method": "r²SCAN", "program": "our DFT code", "energy_above_hull_meV_per_atom": 69, "magnetic_order": "none"}, "run_times": {"this_property": ["Our DFT code, r²SCAN single point with Bader charges (5 atoms, 720 k-points): 10 s on 4 vCPUs (AMD EPYC)."]}}